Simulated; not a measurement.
{"formula": "Ni2HfGeO6", "space_group": "R3", "property": "orbital make-up of the electronic states", "method": {"name": "r²SCAN+U (U = 2.4 eV on Ni), with Löwdin's projections of the states", "program": "our DFT code", "known_error": "In our tests on eleven compounds of Cr to Ni, VASP's U, which acts on other orbitals than our DFT code's, gave the d states 1 to 9 points more of the valence edge, in one made the lowest empty state another band's, and moved the d states' centre up by up to 0.4 eV and the anion's p down by up to 0.6 in the five where those were compared, while another choice of orbitals often changes a share by 10 to 60% of itself."}, "notes": ["Our DFT code projects the states on free atoms' orbitals, made orthogonal by Löwdin's method, and our own script averages over energy, so counts and shares are approximate.", "A shell's centre is the mean energy of the middle 80% of its filled states, over all its element's atoms, and its marks are the means around their 10% and 90% points. Its count includes its share of the bonds, so a formally empty shell has one too.", "What a shell has below the lowest energy that is counted, as in the 2s bands of N, O and F, is left out, so its count can be short.", "Energies are from the valence-band top, and states are counted down to −12 eV, or −17 for Ge 4s. A shell may have gaps between its marks, so its centre is a mean and needn't be a level. Weight in a distant band can pull a mark far out, and the centre too.", "The U lowers the filled states of the shell that it acts on and raises the empty ones, so these figures depend on its size.", "The shares of the highest filled and the lowest empty state are means over any states that are degenerate with them. Those within 0.3 eV can differ, since a flatter band nearby can outweigh that state.", "The rest of the states lies in shells that aren't named, such as most elements' outer s, or in no orbital, as between the atoms. Most metals' empty p shells aren't projected on, so their neighbours' counts and shares take in part of that weight.", "These states are calculated without spin–orbit coupling, which would split Hf 5d.", "The remaining notes are on the crystal's structure and ground state.", "In our tests on oxides of divalent Mn or Ni, the gap in r²SCAN with a U was mostly too narrow, by up to 1.8 eV.", "r²SCAN+U can choose the wrong magnetic order, or give one to a crystal that really has none."], "structure": {"cell": {"a": 5.088, "c": 13.811}, "sites": [["Ni", "3a", 0, 0, 0], ["Ni", "3a", 0, 0, 0.4951], ["Hf", "3a", 0, 0, 0.2031], ["Ge", "3a", 0, 0, 0.6987], ["O", "9b", 0.0331, 0.335, 0.7646], ["O", "9b", 0.0464, 0.6756, 0.272]], "relaxed_in": "r²SCAN+U (U = 2.4 eV on Ni)", "starting_structure": "a calculated one from the Alexandria database"}, "values": {"filled_shells": {"Ni 3d": {"electrons_per_atom": 8.2, "centre_eV": -2.61, "lower_mark_eV": -5.2, "upper_mark_eV": -0.8}, "Hf 5d": {"electrons_per_atom": 1.7, "centre_eV": -4.05, "lower_mark_eV": -6.2, "upper_mark_eV": -1.6}, "Ge 4s": {"electrons_per_atom": 0.6, "centre_eV": -7.97, "lower_mark_eV": -8.2, "upper_mark_eV": -5.1}, "Ge 4p": {"electrons_per_atom": 0.9, "centre_eV": -5.16, "lower_mark_eV": -6.1, "upper_mark_eV": -2.5}, "O 2p": {"electrons_per_atom": 5.1, "centre_eV": -3.08, "lower_mark_eV": -6.0, "upper_mark_eV": -0.8}}, "shares_within_0.3_eV_of_the_valence_band_top_percent": {"O 2p": 64, "Ni 3d": 32, "Hf 5d": 1, "the rest": 2}, "shares_within_0.3_eV_of_the_conduction_band_bottom_percent": {"Ni 3d": 79, "O 2p": 11, "Hf 5d": 5, "Ge 4s": 1, "the rest": 3}, "shares_of_the_highest_filled_state_percent": {"O 2p": 66, "Ni 3d": 32, "the rest": 2}, "shares_of_the_lowest_empty_state_percent": {"Ni 3d": 80, "O 2p": 10, "Hf 5d": 2, "Ge 4s": 2, "Ge 4p": 1, "the rest": 6}}, "ground_state": {"method": "r²SCAN+U", "program": "our DFT code", "energy_above_hull_meV_per_atom": 88, "magnetic_order": "ferrimagnetic"}, "notes_on_the_results": {"notes": ["The remaining notes are on the crystal's structure and ground state.", "Its opposed Ni moments are equal, as in an antiferromagnet, and it counts as ferrimagnetic only because no symmetry relates their sites."]}, "run_times": {"this_property": ["Our DFT code, r²SCAN+U single point with density of states (10 atoms, 6×6×6 k-mesh, 13×13×13 k-mesh for the density of states, spin-polarised): 52 s on 16 vCPUs (AMD EPYC)."]}}